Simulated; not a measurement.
{"material": "amorphous Ge₄₈S₄₇Se₅", "nominal_atomic_percent": {"Ge": 48.0, "S": 47.0, "Se": 5.0}, "how_its_cells_were_made": "A learned potential (a NEP) cooled 6 melts of about 100 atoms (starting temperature 1200 K) at 0.7 K/ps, under 0.3 GPa, and another, PET-MAD, annealed them. VASP, in r²SCAN+rVV10 without spin, then relaxed each glass's atoms and volume at 0 K. The melts were cooled under a load, which was chosen to bring six trial glasses near their measured densities. So fast a quench leaves more disorder than a real glass has, and the composition may really crystallise or unmix.", "cell": "Number 6 of 6. One cell's values scatter about the glass's.", "atoms_in_the_cell": {"Ge": 48, "S": 47, "Se": 5}, "structure": {"method": "A learned potential's quench, last relaxed in r²SCAN+rVV10 by our DFT code.", "cubic_cell_side_angstrom": 13.344, "positions_angstrom": {"Ge": [[3.41, 10.39, 4.45], [1.26, 0.89, 6.21], [10.96, 10.08, 3.86], [4.52, 12.16, 0.9], [13.17, 3.9, 7.66], [2.55, 13.14, 9.92], [11.59, 2.65, 2.72], [1.4, 6.66, 11.99], [0.4, 1.23, 0.77], [5.33, 3.03, 0.83], [9.66, 10.7, 11.71], [7.37, 8.35, 12.96], [6.92, 4.55, 2.05], [11.5, 4.62, 12.75], [9.71, 12.87, 1.83], [12.28, 6.58, 4.85], [7.76, 1.19, 8.65], [1.79, 8.92, 13.07], [13.14, 9.56, 11.68], [6.01, 6.97, 2.4], [1.91, 3.29, 13.07], [3.49, 2.27, 9.53], [9.91, 2.72, 10.1], [2.87, 5.75, 10.07], [12.18, 13.26, 4.76], [3.62, 10.84, 10.54], [12.4, 6.78, 8.81], [10.97, 0.93, 8.62], [5.11, 0.74, 5.63], [6.31, 2.94, 10.56], [5.01, 3.04, 4.55], [5.08, 7.87, 9.05], [1.82, 7.19, 3.04], [5.35, 6.17, 5.79], [4.09, 9.98, 12.93], [1.76, 8.83, 7.69], [8.65, 12.24, 5.72], [5.5, 10.94, 6.86], [11.79, 12.39, 0.45], [10.26, 4.73, 3.13], [12.09, 10.39, 9.6], [7.65, 6.15, 10.23], [6.35, 0.14, 3.41], [9.0, 5.6, 5.17], [7.91, 0.35, 11.99], [12.77, 12.74, 9.38], [1.47, 10.93, 2.71], [8.0, 4.26, 7.01]], "S": [[4.44, 7.96, 6.67], [2.18, 12.2, 0.94], [9.97, 9.73, 9.75], [0.65, 8.95, 1.69], [2.13, 9.23, 10.04], [7.19, 6.98, 4.66], [5.13, 11.43, 3.05], [0.36, 2.04, 3.01], [7.67, 10.32, 6.57], [9.31, 12.81, 8.24], [0.49, 5.09, 0.11], [1.88, 3.54, 10.73], [7.93, 8.15, 1.71], [11.58, 6.47, 2.71], [7.87, 0.49, 0.98], [11.52, 2.39, 0.46], [5.82, 4.62, 7.34], [3.08, 13.26, 5.23], [5.45, 10.28, 9.25], [11.71, 2.08, 6.87], [8.52, 2.7, 11.86], [11.91, 3.51, 10.71], [1.28, 12.51, 8.01], [0.62, 13.03, 11.24], [7.54, 10.51, 12.3], [9.03, 4.46, 1.31], [5.94, 5.14, 11.2], [12.57, 11.71, 2.83], [8.97, 11.15, 3.03], [5.21, 7.95, 12.54], [9.1, 4.74, 9.01], [8.23, 2.13, 6.6], [12.65, 7.32, 11.2], [1.36, 6.47, 8.27], [4.03, 5.13, 4.32], [4.49, 1.72, 2.6], [10.25, 1.01, 3.61], [8.84, 6.97, 11.93], [7.39, 7.62, 8.65], [10.26, 12.85, 11.67], [12.63, 9.09, 7.89], [3.66, 4.51, 0.56], [7.18, 3.3, 3.93], [10.94, 11.47, 5.84], [3.7, 8.53, 3.07], [5.25, 1.73, 12.3], [10.44, 7.11, 6.06]], "Se": [[2.25, 2.84, 7.38], [13.25, 4.47, 5.22], [11.17, 9.86, 0.01], [0.56, 8.25, 5.0], [5.55, 0.12, 7.94]]}}, "density": {"method": "The volume that VASP's r²SCAN+rVV10 gave after the learned potential's quench.", "known_error": "It was about 4% under the measured density in 32 chalcogenide glasses and films.", "g_per_cm3": 3.77}, "thermal_conductivity": {"method": "Calculated by the harmonic theory of Allen and Feldman, in r²SCAN+rVV10 without spin, by our plane-wave PAW DFT code. That relaxed the cell's atoms again at its volume, to 0.003 eV/Å, and found its force constants by perturbation theory, at 300 eV and Γ. They were interpolated to 4×4×4 wavevectors, with the long-ranged forces of the Born charges. A mode's diffusivity sums its couplings to the others by the heat flux, and we gave that sum's delta function a Gaussian's standard deviation of 0.55 meV, which is four spacings of the lower half of the modes. The modes have Bose–Einstein statistics, and the structure is frozen at every temperature. Anharmonicity, the long free paths of sound waves, any electrons' heat and a film's interfaces are left out.", "known_error": "It usually reads low, and it failed its check on changes. For about 35 chalcogenide glasses and films at room temperature, it gave a median of about 0.75 of the measured value, and 0.6 to 1.15 for eight in ten. Most bulk selenides read about 0.7, as did Ge₂Sb₂Te₅, the best-measured film, while one laboratory's films and two Te-rich glasses mostly read high. It followed the changes among bulk Ge–Ga–Se glasses, but among like tellurides it did worse than assuming none. Other temperatures are unchecked, and many such glasses soften or crystallise below 600 K.", "at_300_k_w_per_m_k": 0.255, "along_x_y_and_z_at_300_k_w_per_m_k": [0.254, 0.26, 0.251], "by_temperature_w_per_m_k": {"100 K": 0.206, "150 K": 0.231, "200 K": 0.244, "250 K": 0.251, "300 K": 0.255, "400 K": 0.259, "500 K": 0.261, "600 K": 0.263}}, "dielectric_response": {"method": "Perturbation theory in r²SCAN+rVV10 by our DFT code, on one shifted k-point, with the ions' part from the harmonic modes at Γ. One soft mode can dominate that part in a cell.", "known_error": "These weren't checked against measurements, and defect levels in a quenched cell's gap can inflate them. In 99 chalcogenide cells the electronic constant was a median 6% above that of a method in VASP, and the static one 9%. In this cell, the program warned that the k-points may be too few for this response.", "electronic_dielectric_constant": 10.0, "static_dielectric_constant": 20.9, "mean_born_charges_e": {"Ge": 2.28, "S": -2.11, "Se": -2.08}}, "run_times": ["r²SCAN+rVV10 relaxation, perturbation theory with a field and Allen–Feldman sums in our DFT code (100 atoms): 637 s on 16 vCPUs (AMD EPYC)."]}